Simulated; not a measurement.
{"formula": "K3MnCrO8", "space_group": "R3m", "property": "surface energy and band edges", "of": {"face": "(0 1 -1 2)", "terminations": ["O, with K at 0.18 Å beneath it as cut", "O, with K at 0.13 Å beneath it as cut"]}, "method": {"name": "r²SCAN on a slab", "program": "dft"}, "notes": ["The cut breaks 26.7 K–O (2.67 to 3.33 Å) bonds per nm², for the two new faces together.", "The slab's two sides differ, so its energy and stress are their means, and any pair of numbers is in the order of the terminations.", "The slab is bare and stoichiometric. A learned potential (PET-OMat) chose its cut."], "caution": "Some of these results are doubtful; see the notes after them.", "structure": {"cell": {"a": 5.755, "c": 21.16}, "sites": [["K", "3a", 0, 0, 0], ["K", "3a", 0, 0, 0.1935], ["K", "3a", 0, 0, 0.4054], ["Mn", "3a", 0, 0, 0.6066], ["Cr", "3a", 0, 0, 0.7921], ["O", "3a", 0, 0, 0.5316], ["O", "3a", 0, 0, 0.8696], ["O", "9b", 0.1547, 0.8453, 0.7653], ["O", "9b", 0.1821, 0.8179, 0.2984]], "relaxed_in": "r²SCAN", "starting_structure": "a calculated one from the Materials Project", "slab": {"atoms": 65, "thickness_A": 22.5, "surface_cell": {"a": 5.75, "b": 7.8, "gamma": 90.0}}}, "values": {"mean_surface_energy_J_per_m2": null, "ionisation_energy_eV": null, "electron_affinity_eV": null}, "ground_state": {"method": "r²SCAN", "program": "dft", "energy_above_hull_meV_per_atom": 8, "magnetic_order": "none"}, "notes_on_the_results": {"notes": ["As cut, the slab has an electric field inside, from a polar cut or from charge that passes between its sides, and it wasn't relaxed. Another termination of this face needn't have one. Such a field tilts a slab's levels, and makes its energy depend on its thickness. So its figures are unreliable, and none is given as a value.", "The remaining notes are on the crystal's structure and ground state.", "At its size, the gap in r²SCAN is typically 20 to 40% too narrow, by our tests, and can be under half the real one."], "on_the_method": {"known_error": "None applies, since it gives no value."}}, "run_times": {"this_property": ["The learned potential PET-OMat, first guess at the structure, which DFT may not use (13 atoms): 10 s on 4 vCPUs (AMD EPYC).", "The learned potential PET-OMat, screening and relaxations of candidate slabs, 6 runs (at most 128 atoms): from 2.4 min (1 face) to 5.9 min (12 faces) on 16 vCPUs (Intel Xeon), summing to 23 min.", "r²SCAN single point, 9 runs: from 11 s (13 atoms, 4×4×4 k-mesh) to 48 s (39 atoms, 16 k-points, cell with vacuum) on 4 vCPUs (Intel Xeon), summing to 4.1 min.", "r²SCAN single point, 23 runs: from 15 s (52 atoms, 6 k-points, cell with vacuum) to 10 min (130 atoms, 35 k-points, cell with vacuum) on 16 vCPUs, summing to 45 min.", "r²SCAN relaxation in a fixed cell, 2 runs (cell with vacuum): 47 s (52 atoms, 6 k-points, 7 steps) and 52 s (78 atoms, 9 k-points, 6 steps) on 16 vCPUs (Intel Xeon).", "r²SCAN single point with band energies (78 atoms, 12 k-points, bands at 17 k-points, cell with vacuum): 98 s on 16 vCPUs (Intel Xeon).", "r²SCAN single point with band energies, 2 runs (13 atoms, bands at 1 k-point): 9 s (49 k-points) and 13 s (108 k-points) on 4 vCPUs (Intel Xeon).", "HSE06 single point with band energies (13 atoms, 108 k-points, bands at 2 k-points): 49 s on 16 vCPUs (Intel Xeon).", "HSE06 single point (52 atoms, 6 k-points, cell with vacuum): 97 s on 16 vCPUs (Intel Xeon).", "Together these used 20 vCPU-hours.", "These runs were for 10 cuts of its faces together."]}}